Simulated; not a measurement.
{"formula": "MgCuIn4", "space_group": "I4/mcm", "property": "plasma frequency and Fermi velocity", "method": {"name": "r²SCAN", "program": "The DFT code and BoltzTraP2 26.3.1", "known_error": "In our tests on 28 metals, its plasma frequencies missed the measured ones by 13% in the median and were mostly too high, most of all in the magnets Fe and FeSn, at 1.7 and 2.6 times the measured."}, "notes": ["BoltzTraP2 interpolated the bands from 1352 irreducible k-points. The sums over the Fermi surface are at 300 K, without spin–orbit coupling. The plasma frequency is Drude's, unscreened. All electrons are taken to have one mean free path λ, which isn't calculated. Correlations that make electrons heavier are left out."], "structure": {"cell": {"a": 6.86, "c": 11.276}, "sites": [["Mg", "4c", 0, 0, 0], ["Cu", "4a", 0, 0, 0.25], ["In", "16l", 0.1569, 0.6569, 0.1406]], "relaxed_in": "r²SCAN", "starting_structure": "a calculated one from the Alexandria database"}, "values": {"plasma_frequency_eV": 5.95, "rms_fermi_velocity_1e5_m_per_s": 9.86, "resistivity_times_mean_free_path_1e-16_ohm_m2": 14.9, "lowest_plasma_frequency_eV": 5.52, "highest_plasma_frequency_eV": 6.74, "resistivity_times_mean_free_path_along_best_axis_1e-16_ohm_m2": 12.6, "resistivity_times_mean_free_path_along_worst_axis_1e-16_ohm_m2": 16.4}, "ground_state": {"method": "r²SCAN", "program": "dft", "energy_above_hull_meV_per_atom": 40, "magnetic_order": "none"}, "notes_on_the_results": {"notes": ["The plasma frequency is 5.52 eV in the ab plane and 6.74 along c, with a root mean square of 5.95. On their own k-mesh, these sums have 0.31 states per eV and atom at the Fermi level.", "The resistivity times λ is 16.4 × 10⁻¹⁶ Ω m² in the ab plane and 12.6 along c, with a harmonic mean of 14.9."]}, "run_times": {"this_property": ["r²SCAN single point with band energies (12 atoms, 200 k-points, bands at 38 k-points): 29 s on 4 vCPUs (AMD EPYC).", "r²SCAN single point with band energies, 8 runs (12 atoms, 200 k-points): from 13 s (bands at 84 k-points) to 58 s (bands at 1,352 k-points) on 16 vCPUs (AMD EPYC), summing to 4.1 min.", "BoltzTraP2, band interpolation and Boltzmann transport, 5 runs (12 atoms, 8 bands): from 11 s (38 irreducible k-points) to 30 s (1,352 irreducible k-points) on 4 vCPUs (AMD EPYC), summing to 89 s.", "Together these used 74 vCPU-minutes."]}}